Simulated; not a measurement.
{"formula": "Ca5AgAl2", "space_group": "I4/mcm", "property": "Bader charges", "method": {"name": "r²SCAN, with Bader's analysis of the density", "program": "our DFT code", "known_error": "In our tests on over 100 crystals, our DFT code's and VASP's mean charges of an element differed by 0.01 e in the median, and by about 0.3 e at most, in perchlorates, where our DFT code's match a calculation with all the electrons."}, "notes": ["A Bader charge is not an oxidation state: in a salt it's usually smaller, and in an alloy it also counts how the atoms share the space.", "Our own script averages the atoms' charges, and gives any maximum of the density on a bond between two like atoms of a non-metal or metalloid to those atoms.", "Electrons between the atoms, as in an electride, count as an atom's unless the density has a maximum there."], "values": {"mean_charges_e": {"Ca": 1.26, "Ag": -2.15, "Al": -2.07}, "mean_basin_volumes_Å3": {"Ca": 18.2, "Ag": 57.3, "Al": 48.7}}, "structure": {"cell": {"a": 8.156, "c": 14.794}, "sites": [["Ca", "4c", 0, 0, 0], ["Ca", "16l", 0.1712, 0.6712, 0.1438], ["Ag", "4a", 0, 0, 0.25], ["Al", "8h", 0.3846, 0.8846, 0]], "relaxed_in": "r²SCAN", "starting_structure": "a calculated one from the Alexandria database"}, "ground_state": {"method": "r²SCAN", "program": "our DFT code", "energy_above_hull_meV_per_atom": 44, "magnetic_order": "none"}, "run_times": {"this_property": ["Our DFT code, r²SCAN single point with Bader charges (16 atoms, 200 k-points): 12 s on 16 vCPUs (AMD EPYC)."]}}